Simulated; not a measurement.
{"formula": "Ta2Sb2S7", "space_group": "Imm2", "property": "point defect", "of": {"defect": "As on S's site", "site": ["S", "4d", 0, 0.3072, 0.1767]}, "method": {"name": "r²SCAN+rVV10 supercell at one k-point, searched from several starting structures in PBEsol, corrected for its size, and set against HSE06's band edges", "program": "VASP 6.6.1, with our DFT code for the band edges and the permittivity, and pydefect 0.10.1 for the correction", "known_error": "Twenty-four acceptors' levels were 0.26 eV from measured ones on average, and mostly too deep; formation energies were 0.5 eV off for Schottky and Frenkel pairs, nearly all in halides, and a like calculation of neutral oxygen vacancies was 0.8 eV off."}, "caution": "Some of these results are doubtful; see the notes after them.", "values": {"host_band_gap_eV": 0.65, "stable_charges": [0, -1], "transition_levels": [{"charges": "0/-1", "above_valence_band_eV": 0.09, "below_conduction_band_eV": 0.57, "kind": "probably a shallow acceptor"}], "formation_energy_with_fermi_level_at_valence_band_top_eV": {"0": 0.53, "-1": 0.61}, "formation_energy_with_fermi_level_in_mid_gap_eV": 0.29, "growth_for_these_energies": {"favours_the_defect": "most", "chemical_potentials_from_elements_at_0_K_eV": {"As": 0.0, "S": -0.47}, "in_equilibrium_with": ["the phases into which the crystal would decompose, in its place", "solid Sb₂S₃ from the Materials Project", "solid Sb₂AsS₂ from the Materials Project"]}, "unpaired_electrons": {"0": 1, "-1": 0}}, "structure": {"cell": {"a": 3.467, "b": 13.276, "c": 12.176}, "sites": [["Ta", "2a", 0, 0, 0], ["Ta", "2b", 0, 0.5, 0.2583], ["Sb", "4d", 0, 0.2009, 0.5314], ["S", "2a", 0, 0, 0.6011], ["S", "4d", 0, 0.1147, 0.8477], ["S", "4d", 0, 0.3072, 0.1767], ["S", "4d", 0, 0.3909, 0.5844]], "relaxed_in": "r²SCAN+rVV10", "starting_structure": "a calculated one from the Alexandria database"}, "ground_state": {"method": "r²SCAN+rVV10", "program": "our DFT code", "energy_above_hull_meV_per_atom": 108, "magnetic_order": "none"}, "notes_on_the_results": {"notes": ["Charges from +1 to −1 were calculated, in a supercell of 55 atoms whose images lie 12.2 Å apart. There, at one mean-value k-point, away from Γ, VASP relaxed ten defect structures with PBEsol, and then, with r²SCAN+rVV10, the best at each charge that the defect held. A relaxation stops, often at its first step in the second functional, once it is predicted to gain under 4 meV more in the first or 8 meV in the second, and that gain is counted. One that runs out of steps may have up to 50 meV left. The size correction (after Kumagai and Oba) uses a static permittivity of 10 to 81 by axis. Of three sites it is on the one that is lowest at a charge of −1, by 0.56 and 0.79 eV in PBEsol. Its other charges were started only there, and on another site its levels may differ. Of the four sites that S has, only three were calculated.", "Aligned by the mean electrostatic potential, HSE06's valence-band top lies 0.13 eV below r²SCAN+rVV10's, and its conduction-band bottom 0.16 eV above r²SCAN+rVV10's, whose gap is 0.36 eV with the supercell's settings. These values leave out spin–orbit coupling, which narrows the ground state's gap by 0.02 eV. Unless it is said below, a deep level stays put while those edges move, so its depth changes by that edge's shift.", "At a charge of 0 the hole has a wide orbital made of the band's own states, so that hole's energy is counted from the valence-band top, and moves with it from r²SCAN to HSE06.", "At a charge of −1, it has 2 Sb at 2.62 Å, 1 Ta at 2.78 Å and 2 S at 2.83 Å, where S had 2 Sb at 2.48 Å, 1 Ta at 2.75 Å and 2 S at 2.90 Å. At a charge of 0, with one unpaired electron and 48% of the atoms' spin on three Ta, it has 2 Sb at 2.62 Å, 1 Ta at 2.81 Å and 2 S at 2.85 Å, where S had 2 Sb at 2.48 Å, 1 Ta at 2.75 Å and 2 S at 2.90 Å.", "These energies put the crystal 108 meV per atom above its competing phases of other formulas, so it is taken as level with them, which narrows the chemical potentials' range or fixes them.", "With the Fermi level at the valence-band top, the formation energy is 0.55 eV at a charge of +1. By these runs that charge is never stable, and in a larger cell the defect may not keep it.", "With the Fermi level less than 0.04 eV below the conduction-band bottom its energy is below zero, so it would form until it had pushed the Fermi level back. No growth is in equilibrium with so unstable a crystal. Its own atoms' chemical potentials are on average 0.11 eV higher than those that are used, and one element's may be many times that, which would shift the formation energies, but not the levels.", "The level (0/−1) is probably shallow, since nearly all of its depth is the correction for the cell's size. Only the nearest neighbours are listed, so longer bonds may be left out.", "The remaining notes are on the crystal's structure and ground state.", "In r²SCAN+rVV10, a gap as narrow as this crystal's is often half the real one, or less."]}, "run_times": {"this_property": ["Our DFT code, r²SCAN single point, 2 runs (11 atoms): 8 s (48 k-points) and 16 s (135 k-points) on 4 vCPUs (AMD EPYC).", "Our DFT code, r²SCAN single point with band energies (11 atoms, 81 k-points, bands at 102 k-points): 15 s on 16 vCPUs (AMD EPYC).", "Our DFT code, r²SCAN single point with band energies, 2 runs (11 atoms, 81 k-points): 17 s (bands at 4 k-points) and 24 s (bands at 41 k-points) on 4 vCPUs.", "Our DFT code, HSE06 single point with band energies (11 atoms, 81 k-points, bands at 7 k-points): 3.1 min on 16 vCPUs (Intel Xeon).", "Our DFT code, HSE06 single point (11 atoms, 81 k-points): 1.7 min on 16 vCPUs (Intel Xeon).", "Our DFT code, r²SCAN DFPT Γ-point phonons, permittivity and Born charges with their ground state (11 atoms, 135 k-points, further k-points of its own for the field's response): 3.1 min on 16 vCPUs (Intel Xeon).", "Our DFT code, r²SCAN DFPT Γ-point phonons with their ground state (11 atoms, 640 k-points): 7.6 min on 16 vCPUs (Intel Xeon).", "pydefect, finite-size charge corrections, 10 runs: 2 to 3 s each on 4 vCPUs (AMD EPYC), summing to 22 s.", "Its runs, timed or not, include those on the perfect crystal, and any on an element, but not those behind its hull of competing phases."]}}